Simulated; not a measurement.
{"what": "the Al 2p XPS line, atom by atom", "series": ["the Al 2p line in this stack, by the atom's bonds and depth, with typical atoms of the commonest and the most unlike bondings"], "stack": "Al₂O₃ on In-terminated InAs(001)", "model": "The clean cell has 256 atoms and is 12.2 × 12.2 Å in the plane. It repeats 16 Å of InAs and 13 Å of amorphous Al₂O₃, with no vacuum. The cell is a periodic stack of 16 Å of InAs(001), at its own r²SCAN lattice in the plane, and 13 Å of amorphous Al₂O₃, of about 3.2 g/cm³. The channel's two faces have 34 In–O and 2 In–H bonds. The film has just enough oxygen to close every shell. The learned potentials NEP89 and PET-MAD melted the film and cooled it over about 140 ps, with restraints that kept the faces' chosen bonds, the layers and a small dipole, and kept it from crystallising. It was chosen from several such quenches for a clean gap and a weak field in the channel, in r²SCAN. r²SCAN made and undid 24 defects in it, to let it settle, and relaxed its atoms and its period. A real interface has many local structures, and this is only one model.", "method": "XPS binding energies by ΔSCF in VASP 6.6.1, with plane waves to 420 eV and PAW potentials, in the screened hybrid HSE06, the meta-GGA r²SCAN and the GGA PBEsol, each self-consistent. A binding energy is the total energy with one core electron taken from one atom, less the ground state's, with the atoms held. The valence electrons relax about the hole. The hole is spherical and has no spin, and the other core electrons are frozen, so there are no multiplets, spin–orbit splittings, satellites or widths. The structures were relaxed beforehand in our DFT code's HSE06. The runs have the one k-point (¼, ¼, ¼). The electron leaves the cell, and the hole's periodic images are removed by this study's own solution of Komsa and Pasquarello's model, with the layers' calculated optical permittivities. That leaves a lone hole at its nearest interface, with the thick layer on each side going on for ever, and with any layer of under 8.5 Å between them as it is. No layer has free carriers. The PAW files are Al_GW, As_GW, H, In_d and O. VASP's warning from BRMIX comes once, as a charged cell's run starts from neutral atoms' densities, and is harmless there. Where mixing didn't settle, a run went on by direct minimisation, and any error from FEXCP is that first try's.", "known_errors": "Against measurements, this study's HSE06 values (r²SCAN's at metals) were off on average by 0.32 eV (28.4%) in 55 shifts of atoms at interfaces or defects (with the right sign in 50 of the 51 of 0.3 eV or more), 0.33 eV (12.1%) in 16 shifts between layers (with the right sign in 16 of the 16 of 0.3 eV or more) and 0.42 eV (42% of a typical shift of 1 eV) in 38 lines counted from another element's or from a metal's Fermi level. Our marks are 25% with nine right signs in ten for each of the first two groups, and 0.5 eV for the third. By those, the first misses. Without GeO₂'s values, whose miss led us to change Ge's PAW file, the first group was 0.29 eV (26.6%) off, and the first misses. 49 more measured values have no calculated one. A measured peak's assignment to a bonding is itself often inferred, and some were measured on another shell, as Ga's and Ge's 3d. As a test of the frozen core, HSE06's shifts between gas molecules were set against all-electron ΔSCF in PySCF: Al 2p was, on average over 2 shifts, 0.15 eV (12%) off. In r²SCAN, a cell of twice the area moved six shifts in three clean stacks by up to 0.04 eV (4% of a shift of 1 eV), and a 4 × 4 mesh of k-points by up to 0.01. A shift between two layers includes this model's interface dipole. Its error can only be judged from the band offsets, which have the functional's own error too. In our DFT code's HSE06 its barrier for holes from InAs into amorphous Al₂O₃, as a mean over its interfaces, is 0.59 eV (22%) under the median of 2 laboratories' measurements.", "conventions": "A shift is positive where the binding energy is higher, and counts from a layer's mean line in the clean stack: Al 2p from that of the amorphous Al₂O₃. A mean line is that of the layer's regular inner atoms, with their mean initial state and the mean screening of up to three of them. A shift's initial-state part is that of the core's Kohn–Sham level in the ground state, and its final-state part is the rest, which comes from how the hole is screened. Each binding energy is calculated as a difference from the same line in a gas, and put on an absolute scale by the measured Al 2p at 79.33 eV in Al(C₅H₇O₂)₃ (as given in Schaaf, Lawrence Berkeley Laboratory preprint LBL-4176, 1975, on an old scale that is probably about 0.2 eV low). A shift uses no measured value. The valence edge of InAs is its bulk's, at the layer's middle in the clean stack, in each functional's own bands, and a crystal's includes spin–orbit coupling. Its distance from this cell's last filled level is our DFT code's, with r²SCAN's for PBEsol. A measurement from the Fermi level is higher by that level's height over the edge. An IAO charge is an atom's charge in our DFT code's intrinsic atomic orbitals, in HSE06, without the hole. Atoms keep their numbers in the clean stack. A depth counts from the plane that divides two layers, which an interface's own atoms can lie on either side of. Interface 1 is the upper cation-terminated (001) face of InAs under Al₂O₃. Interface 2 is the lower cation-terminated (001) face of InAs under Al₂O₃.", "mean_lines": [{"line": "Al 2p", "layer": "amorphous Al₂O₃", "inner_atoms": 35, "of_which_a_hole_counts_in_the_mean": 3, "shift_eV": "the zero", "Al 2p binding energy from the valence edge of InAs, eV": {"HSE06": 74.01, "r²SCAN": 74.21, "PBEsol": 74.34}, "standard_deviation_of_their_initial_state_shifts_in_PBEsol_eV": 0.33, "slope_of_the_layer's_initial_state_shifts_along_z_in_PBEsol_eV_per_nm": -0.25, "part of the line that is screening by the other layers, in the continuum model, eV": -0.16}], "atoms_with_a_hole": [{"atom": "Al192", "place": "1.4 Å into the amorphous Al₂O₃ from interface 1", "bonds_angstrom": {"O90": 1.815, "O167": 1.82, "O95": 1.848, "O216": 1.89, "O212": 2.215}, "iao_charge": 1.32, "Al 2p shift, eV": {"HSE06": 0.44, "r²SCAN": 0.42, "PBEsol": 0.36}, "parts_of_PBEsol's_shift_eV": {"initial_state": 0.75, "final_state": -0.39}}, {"atom": "Al194", "place": "1.8 Å into the amorphous Al₂O₃ from interface 1", "bonds_angstrom": {"O215": 1.69, "O93": 1.778, "O94": 1.831, "O207": 1.848}, "iao_charge": 1.36, "Al 2p shift, eV": {"HSE06": -0.17, "r²SCAN": -0.2, "PBEsol": -0.2}, "parts_of_PBEsol's_shift_eV": {"initial_state": -0.02, "final_state": -0.18}}, {"atom": "Al195", "place": "4.4 Å into the amorphous Al₂O₃ from interface 1", "bonds_angstrom": {"O187": 1.714, "O155": 1.807, "O132": 1.82, "O184": 1.846}, "iao_charge": 1.37, "Al 2p shift, eV": {"HSE06": 0.41, "r²SCAN": 0.39, "PBEsol": 0.37}, "parts_of_PBEsol's_shift_eV": {"initial_state": 0.36, "final_state": 0.01}}, {"atom": "Al152", "place": "5.3 Å into the amorphous Al₂O₃ from interface 1", "bonds_angstrom": {"O254": 1.788, "O157": 1.821, "O238": 1.863, "O164": 1.89, "O132": 1.908}, "iao_charge": 1.34, "Al 2p shift, eV": {"HSE06": 0.08, "r²SCAN": 0.09, "PBEsol": 0.08}, "parts_of_PBEsol's_shift_eV": {"initial_state": 0.07, "final_state": 0.01}}, {"atom": "Al156", "place": "6.2 Å into the amorphous Al₂O₃ from interface 2", "bonds_angstrom": {"O171": 1.783, "O147": 1.785, "O163": 1.847, "O222": 1.861, "O177": 1.983}, "iao_charge": 1.31, "Al 2p shift, eV": {"HSE06": -0.37, "r²SCAN": -0.35, "PBEsol": -0.35}, "parts_of_PBEsol's_shift_eV": {"initial_state": -0.33, "final_state": -0.02}}, {"atom": "Al220", "place": "3.4 Å into the amorphous Al₂O₃ from interface 2", "bonds_angstrom": {"O177": 1.821, "O124": 1.873, "O219": 1.923, "O222": 1.949, "O114": 1.98, "O121": 2.112}, "iao_charge": 1.29, "Al 2p shift, eV": {"HSE06": 0.27, "r²SCAN": 0.29, "PBEsol": 0.22}, "parts_of_PBEsol's_shift_eV": {"initial_state": 0.36, "final_state": -0.14}}, {"atom": "Al161", "place": "2.9 Å into the amorphous Al₂O₃ from interface 2", "bonds_angstrom": {"O206": 1.793, "O201": 1.824, "O197": 1.833, "O221": 1.86, "O210": 1.888}, "iao_charge": 1.31, "Al 2p shift, eV": {"HSE06": -0.43, "r²SCAN": -0.4, "PBEsol": -0.42}, "parts_of_PBEsol's_shift_eV": {"initial_state": -0.29, "final_state": -0.13}}, {"atom": "Al182", "place": "1.9 Å into the amorphous Al₂O₃ from interface 2", "bonds_angstrom": {"O218": 1.745, "O105": 1.755, "O242": 1.766, "O138": 1.772}, "iao_charge": 1.32, "Al 2p shift, eV": {"HSE06": -0.74, "r²SCAN": -0.75, "PBEsol": -0.7}, "parts_of_PBEsol's_shift_eV": {"initial_state": -0.49, "final_state": -0.21}}], "agreement_of_the_functionals_on_those_shifts": {"margin": 0.1, "all methods": {"on_each_atom's_sign": {"agree": 7, "disagree": 0, "too_close_to_tell": 1}, "on_each_pair's_order": {"agree": 25, "disagree": 0, "too_close_to_tell": 3}}, "r²SCAN against HSE06": {"on_each_atom's_sign": {"agree": 7, "disagree": 0, "too_close_to_tell": 1}, "on_each_pair's_order": {"agree": 25, "disagree": 0, "too_close_to_tell": 3}, "mean_difference": 0.0, "mean_absolute_difference_as_percent_of_the_mean_size": 5.5, "mean_absolute_difference_in_changes_between_atoms_as_percent_of_their_mean_size": 5.2}, "PBEsol against HSE06": {"on_each_atom's_sign": {"agree": 7, "disagree": 0, "too_close_to_tell": 1}, "on_each_pair's_order": {"agree": 26, "disagree": 0, "too_close_to_tell": 2}, "mean_difference": -0.0162, "mean_absolute_difference_as_percent_of_the_mean_size": 9.3, "mean_absolute_difference_in_changes_between_atoms_as_percent_of_their_mean_size": 9.4}}, "PBEsol's initial-state shifts of all the Al atoms, with no hole": [{"layer": "amorphous Al₂O₃", "bonded_to": "four O", "atoms": 40, "mean_eV": -0.17, "range_eV": [-0.97, 0.63]}, {"layer": "amorphous Al₂O₃", "bonded_to": "five O", "atoms": 18, "mean_eV": -0.02, "range_eV": [-0.7, 0.75]}, {"layer": "amorphous Al₂O₃", "bonded_to": "six O", "atoms": 4, "mean_eV": 0.18, "range_eV": [0.06, 0.36]}], "median minutes for one hole on 32 CPUs, with each functional starting from the last one's orbitals": {"PBEsol": 5.3, "r²SCAN": 7.4, "HSE06": 41.3}, "run_times": ["single points of the ground state in VASP, in PBEsol, then r²SCAN, then HSE06 (256 atoms): 3,661 s on 32 vCPUs (AMD EPYC).", "single points with a core hole in VASP, in PBEsol, then r²SCAN, then HSE06, 8 runs (256 atoms): 1,881 to 3,874 s each on 32 vCPUs (AMD EPYC, Intel Xeon)."]}